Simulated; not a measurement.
{"formula": "C16H15BrN2O2", "space_group": "Cc", "property": "band gap", "method": {"name": "HSE06, without phonons or spin–orbit coupling, but for the values that name the coupling", "program": "dft", "known_error": ""}, "notes": ["Coordinates of k are in the reciprocal axes of the conventional cell."], "structure": {"cell": {"a": 4.302, "b": 24.307, "c": 12.995, "beta": 97.42}, "sites": [["C", "4a", 0, 0.0015, 0], ["C", "4a", -0.0328, 0.349, 0.6636], ["C", "4a", -0.001, 0.0961, 0.9252], ["C", "4a", 0.1477, 0.462, 0.6528], ["C", "4a", 0.1436, 0.3688, 0.5833], ["C", "4a", 0.1918, 0.1306, 0.3126], ["C", "4a", 0.2406, 0.4836, 0.1505], ["C", "4a", 0.2317, 0.4244, 0.5784], ["C", "4a", 0.2291, 0.3319, 0.5104], ["C", "4a", 0.225, 0.1757, 0.4888], ["C", "4a", 0.4174, 0.4656, 0.0744], ["C", "4a", 0.4104, 0.4429, 0.5001], ["C", "4a", 0.3987, 0.3491, 0.4333], ["C", "4a", 0.4034, 0.1467, 0.4109], ["C", "4a", 0.4345, 0.1916, 0.5876], ["C", "4a", 0.4632, 0.0565, 0.2336], ["H", "4a", 0.0208, 0.3901, 0.9456], ["H", "4a", 0.039, 0.3449, 0.1276], ["H", "4a", 0.0854, 0.3257, 0.8895], ["H", "4a", 0.0317, 0.0977, 0.328], ["H", "4a", 0.139, 0.0139, 0.4422], ["H", "4a", 0.127, 0.2817, 0.0715], ["H", "4a", 0.0325, 0.1497, 0.5075], ["H", "4a", 0.0589, 0.1662, 0.2806], ["H", "4a", 0.1118, 0.2122, 0.4514], ["H", "4a", 0.1771, 0.4556, 0.2093], ["H", "4a", 0.1592, 0.2894, 0.5154], ["H", "4a", 0.2469, 0.0423, 0.8405], ["H", "4a", 0.2338, 0.1108, 0.8033], ["H", "4a", 0.3046, 0.2137, 0.6414], ["H", "4a", 0.4941, 0.4231, 0.0742], ["O", "4a", 0.3902, 0.0256, 0.3019], ["O", "4a", 0.3989, 0.1994, 0.1747], ["N", "4a", 0.1702, 0.0811, 0.8506], ["N", "4a", 0.3733, 0.1111, 0.2319], ["Br", "4a", -0.0052, 0.2035, 0.8341]], "relaxed_in": "r²SCAN+rVV10", "starting_structure": "a measured one from the Crystallography Open Database"}, "values": {"band_gap_eV": 2.13, "gap_type": "direct", "valence_top_at": "zone-boundary point k = (0.5, 0.5, 0)", "conduction_bottom_at": "zone-boundary point k = (0.5, 0.5, 0)", "least_direct_gap_eV": 2.13, "band_gap_with_spin_orbit_eV": 2.13}, "ground_state": {"method": "r²SCAN+rVV10", "program": "dft", "energy_above_hull_meV_per_atom": 175, "band_gap_eV": 1.57, "magnetic_order": "none"}, "notes_on_the_results": {"notes": ["Spin–orbit coupling doesn't change the gap in r²SCAN on this structure, and so is taken not to change HSE06's.", "The remaining notes are on the crystal's structure and ground state.", "Its volume ends 7% smaller than in the measured structure from which it began. The calculation leaves out thermal and zero-point expansion."]}, "run_times": {"this_property": ["HSE06 single point with band energies (72 atoms, 20 k-points, bands at 3 k-points): 75 s on 32 vCPUs (Intel Xeon).", "r²SCAN single point, 2 runs (72 atoms): 34 s (20 k-points) and 34 s (81 k-points) on 16 vCPUs.", "r²SCAN single point with band energies, 3 runs (72 atoms, 20 k-points): from 21 s (bands at 43 k-points) to 34 s (bands at 68 k-points) on 16 vCPUs (AMD EPYC), summing to 88 s.", "r²SCAN+SOC single point with band energies (72 atoms, 20 k-points, with a search for the band edges over many further k-points): 2.5 min on 16 vCPUs (AMD EPYC).", "Together these used 2.0 vCPU-hours.", "Of these, the runs added for a study of the band edges with spin–orbit coupling (methods run: r²SCAN, r²SCAN+SOC) used 82 vCPU-minutes.", "A calculation may also rest on runs that weren't added for it."]}}